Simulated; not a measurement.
{"material": "amorphous SiO₂/largely crystalline HfO₂ with an oxide layer of 75% Rb and 25% Ge", "family": "dipole layers between amorphous silica and largely crystalline hafnia", "design": {"dopant": "Rb", "codopant": "Ge", "share": 25}, "added_cations_1e14_per_cm2": {"Ge": 1.81, "Rb": 5.44}, "method": "Learned potentials made this structure. NEP89 quenched the two films, and PET-MAD relaxed them, and then, with every mass set to 25 u, melted the middle of the stack at 5000 K, held it at 3200 K for 4.5 ps, cooled it to 1400 K in 9 ps and then to 100 K, and relaxed it. r²SCAN at 500 eV (PAW, Γ point, dipole correction) then relaxed it for up to 12 steps, towards 0.12 eV/Å. Atoms tagged 0 stayed where the potentials put them, and those tagged 2 moved as one body. The undoped stacks' and crystalline oxides' values were calculated beforehand in the DFT code, with the same PAW files. A threshold shift is the vacuum step of a blank, which is the same stack with a layer of HfO₂, less this stack's.", "check_against_measurements": "This method missed its check: for six elements, differences between mean shifts were 0.32 V off, where 0.25 was allowed and predicting no change gives 0.44. That supports a large change's direction, and not its size. The other quantities are unchecked. No measured shift was compared for Ge. No measured shift was compared for Rb.", "limits": "There is no silicon channel, gate metal or fixed charge, and the layer was put at the interface by hand. The potentials have no explicit long-range electrostatics. PET-MAD's energies favour large dipoles more than r²SCAN's do, so it probably exaggerates differences between layers. The slab's free faces can set its gap. The melt's height is fixed by an assumed volume for each oxide, which the added thickness mostly repeats.", "note": "This is one small glass. Its step scatters from glass to glass by 0.6 to 1.2 V, depending on the layer, so only the mean of many is a prediction. A state's shares are as the DFT code divides it among the atoms, and another division would give other shares.", "zero_of_the_shifts": "The blank only adds HfO₂ to HfO₂, which should shift nothing, yet its vacuum step lies 0.26 ± 0.05 V from that of the stack with no layer, for an unknown cause. So the zero of these shifts is unsure by about that much, and those from the blank were mostly more negative than the measured ones.", "threshold_shift_of_all_cells_V": {"mean": -1.638, "standard_error": 0.102, "cells": 123, "mean_from_the_stack_with_no_layer": -1.373}, "r2SCAN": {"vacuum_step_hafnia_less_silica_eV": -1.036, "slab_gap_eV": 4.059, "highest_filled_state_shares": {"Si": 0.0, "O": 0.96, "Hf": 0.04, "Ge": 0.0, "Rb": 0.0}, "lowest_empty_state_shares": {"Si": 0.03, "O": 0.56, "Hf": 0.22, "Ge": 0.1, "Rb": 0.1}, "threshold_shift_V": -0.58, "largest_force_left_eV_per_angstrom": 0.113, "dopants": {"Ge": {"effective_coordination_number": 3.98, "oxygen_bond_angstrom": 1.75, "share_of_its_oxygens_on_Si": 0.12, "share_of_its_oxygens_on_Hf": 0.88}, "Rb": {"effective_coordination_number": 6.38, "oxygen_bond_angstrom": 3.039, "share_of_its_oxygens_on_Si": 0.46, "share_of_its_oxygens_on_Hf": 0.66}}, "Si_O_Si_bridges": 46, "oxygens_on_one_Si": 5, "O_O_bonds": 0}, "structure_from_the_learned_potentials": {"cell_angstrom": [10.5, 10.5, 29.0], "elements": "Si O Si O O O O O O Si O O O O Si Si O Si O Si O O O O Si O Si Si O O Si O O Si Si Si O O O Si O Si O O O Si Si Si Si O O O O O O O O O O O Si Si O O Si O O Si O O O O Hf O O O O O O O O O O O Hf Hf Hf O Hf O O O O O Hf Hf O O Hf O Hf O O O Hf O O O O Hf Hf O O Hf O O O O Hf Hf O O Hf Hf O O Hf O O Hf O O O Hf Hf O O O Hf O Hf O Hf O Ge O Rb Ge Rb O O O O Rb O Rb Rb Rb O", "tags": "111010101100101011100001100001100000100110101101111001101110001000011100111121222112111212221112212122221211222122212111211211122111122112212222111111111111111", "positions_angstrom": [[5.27, 8.332, 11.577], [0.046, 0.996, 10.202], [2.428, 8.741, 11.367], [9.895, 1.526, 6.006], [7.014, 0.829, 11.244], [2.95, 8.216, 5.284], [3.81, 8.761, 12.216], [3.954, 6.67, 8.708], [8.937, 2.436, 11.807], [9.914, 1.153, 11.698], [7.539, 0.433, 5.237], [5.524, 9.154, 5.209], [1.478, 7.43, 11.576], [8.316, 4.594, 7.649], [7.712, 9.72, 11.338], [4.426, 3.384, 8.532], [1.97, 2.679, 10.208], [7.251, 4.484, 8.858], [0.574, 1.586, 12.793], [0.412, 2.685, 6.549], [1.203, 8.597, 7.195], [1.874, 0.763, 8.173], [1.94, 2.366, 6.132], [7.408, 5.863, 9.735], [8.2, 6.416, 11.093], [10.326, 4.081, 5.984], [7.068, 9.426, 5.679], [8.041, 10.284, 8.278], [0.317, 2.795, 8.178], [5.288, 8.62, 9.967], [2.015, 0.836, 12.893], [9.375, 7.399, 7.229], [2.1, 6.208, 6.778], [9.219, 7.242, 5.612], [4.06, 9.236, 5.938], [2.875, 1.327, 6.983], [8.373, 1.736, 17.1], [3.12, 4.274, 8.203], [8.546, 5.795, 5.286], [7.369, 2.373, 11.266], [6.381, 9.258, 12.286], [1.636, 7.568, 6.005], [8.231, 7.999, 11.372], [5.764, 4.244, 8.178], [7.44, 3.236, 9.881], [3.298, 2.893, 11.123], [8.265, 1.59, 6.114], [4.092, 8.28, 8.946], [0.558, 6.795, 10.354], [4.539, 2.858, 10.063], [7.809, 9.734, 9.72], [0.289, 7.352, 5.079], [3.415, 0.221, 5.939], [9.821, 5.976, 10.995], [2.771, 8.845, 9.781], [9.588, 9.929, 7.943], [6.401, 3.065, 12.34], [3.224, 1.643, 12.192], [9.126, 10.28, 12.111], [7.849, 1.303, 7.693], [10.303, 8.498, 7.992], [2.657, 5.803, 8.252], [1.486, 5.907, 9.379], [7.112, 9.356, 7.311], [8.732, 4.411, 6.105], [4.313, 8.902, 7.489], [8.168, 8.371, 5.077], [1.055, 1.782, 9.199], [1.652, 9.946, 12.138], [10.5, 8.056, 9.524], [4.19, 2.051, 7.629], [7.878, 3.098, 5.613], [5.917, 2.016, 19.803], [5.676, 8.601, 18.358], [7.801, 6.17, 20.345], [10.267, 3.934, 17.59], [0.697, 4.308, 23.922], [4.628, 4.607, 16.592], [4.198, 4.309, 23.922], [0.698, 9.558, 23.922], [9.45, 1.899, 21.912], [0.554, 7.56, 18.13], [6.119, 6.088, 18.316], [7.698, 9.557, 23.921], [8.088, 0.152, 18.293], [2.185, 7.146, 19.797], [6.208, 7.32, 19.893], [4.199, 9.557, 23.922], [4.41, 10.152, 18.322], [5.949, 9.875, 22.102], [5.946, 1.902, 21.913], [9.449, 9.874, 22.101], [2.918, 8.781, 18.874], [4.393, 0.509, 20.161], [7.374, 7.61, 17.22], [2.447, 8.407, 23.493], [4.195, 7.117, 23.86], [0.592, 5.886, 20.235], [9.449, 3.158, 23.495], [7.573, 5.545, 12.299], [4.199, 5.742, 22.392], [7.7, 4.308, 23.923], [7.701, 7.116, 23.862], [4.2, 1.868, 23.869], [9.564, 7.263, 19.797], [2.448, 4.626, 22.104], [4.361, 3.332, 19.438], [0.856, 5.823, 15.391], [9.449, 4.622, 22.1], [5.949, 3.157, 23.496], [9.449, 8.406, 23.493], [10.041, 0.188, 18.664], [0.698, 7.116, 23.866], [4.2, 0.495, 22.396], [2.442, 7.153, 21.908], [4.218, 6.371, 20.166], [0.699, 1.867, 23.868], [2.445, 5.667, 18.236], [5.582, 4.887, 12.277], [1.037, 9.536, 18.28], [2.45, 1.905, 21.914], [7.991, 8.458, 19.219], [8.309, 3.597, 17.553], [2.448, 3.159, 23.497], [0.638, 8.618, 20.217], [1.248, 9.309, 16.163], [0.502, 5.734, 17.225], [5.95, 4.625, 22.104], [5.949, 7.15, 21.91], [4.376, 5.009, 18.527], [7.171, 3.428, 19.109], [5.134, 4.986, 14.133], [7.401, 4.195, 15.846], [7.7, 0.492, 22.395], [0.698, 5.744, 22.392], [4.196, 9.869, 16.15], [2.455, 0.628, 17.643], [7.698, 1.866, 23.864], [0.7, 0.494, 22.396], [8.929, 6.349, 17.63], [7.701, 5.741, 22.393], [9.452, 7.15, 21.91], [5.948, 8.407, 23.492], [2.45, 9.878, 22.105], [5.984, 5.169, 15.641], [7.987, 9.357, 16.652], [9.493, 4.279, 13.782], [2.567, 10.424, 15.984], [6.455, 0.798, 14.854], [3.571, 4.235, 11.949], [5.253, 6.762, 11.78], [6.419, 6.865, 15.634], [2.415, 0.816, 14.465], [1.425, 2.829, 19.528], [5.968, 0.92, 18.049], [2.689, 3.742, 14.706], [3.492, 7.365, 14.825], [9.91, 8.259, 14.082], [7.514, 0.686, 20.195]]}, "structure_after_r2SCAN": {"cell_angstrom": [10.5, 10.5, 29.0], "elements": "Si O Si O O O O O O Si O O O O Si Si O Si O Si O O O O Si O Si Si O O Si O O Si Si Si O O O Si O Si O O O Si Si Si Si O O O O O O O O O O O Si Si O O Si O O Si O O O O Hf O O O O O O O O O O O Hf Hf Hf O Hf O O O O O Hf Hf O O Hf O Hf O O O Hf O O O O Hf Hf O O Hf O O O O Hf Hf O O Hf Hf O O Hf O O Hf O O O Hf Hf O O O Hf O Hf O Hf O Ge O Rb Ge Rb O O O O Rb O Rb Rb Rb O", "tags": "111010101100101011100001100001100000100110101101111001101110001000011100111121222112111212221112212122221211222122212111211211122111122112212222111111111111111", "positions_angstrom": [[5.284, 8.293, 11.563], [0.051, 0.971, 10.189], [2.441, 8.694, 11.375], [9.895, 1.526, 6.006], [7.015, 0.804, 11.264], [2.95, 8.216, 5.284], [3.823, 8.681, 12.221], [3.954, 6.67, 8.708], [8.949, 2.404, 11.784], [9.923, 1.119, 11.686], [7.539, 0.433, 5.237], [5.524, 9.154, 5.209], [1.483, 7.388, 11.564], [8.316, 4.594, 7.649], [7.714, 9.697, 11.337], [4.426, 3.384, 8.532], [1.964, 2.672, 10.213], [7.251, 4.464, 8.859], [0.582, 1.542, 12.78], [0.412, 2.685, 6.549], [1.203, 8.597, 7.195], [1.874, 0.763, 8.173], [1.94, 2.366, 6.132], [7.407, 5.834, 9.738], [8.199, 6.389, 11.092], [10.326, 4.081, 5.984], [7.068, 9.426, 5.679], [8.041, 10.284, 8.278], [0.317, 2.795, 8.178], [5.297, 8.62, 9.96], [2.025, 0.795, 12.901], [9.375, 7.399, 7.229], [2.1, 6.208, 6.778], [9.219, 7.242, 5.612], [4.06, 9.236, 5.938], [2.875, 1.327, 6.983], [8.377, 1.666, 17.099], [3.12, 4.274, 8.203], [8.546, 5.795, 5.286], [7.38, 2.346, 11.257], [6.39, 9.217, 12.283], [1.636, 7.568, 6.005], [8.219, 7.975, 11.345], [5.764, 4.244, 8.178], [7.441, 3.201, 9.862], [3.299, 2.863, 11.123], [8.265, 1.59, 6.114], [4.096, 8.278, 8.947], [0.553, 6.779, 10.341], [4.538, 2.841, 10.059], [7.807, 9.738, 9.717], [0.289, 7.352, 5.079], [3.415, 0.221, 5.939], [9.816, 5.955, 10.973], [2.778, 8.836, 9.79], [9.588, 9.929, 7.943], [6.416, 3.052, 12.322], [3.226, 1.596, 12.173], [9.137, 10.247, 12.103], [7.849, 1.303, 7.693], [10.303, 8.498, 7.992], [2.657, 5.803, 8.252], [1.476, 5.892, 9.363], [7.112, 9.356, 7.311], [8.732, 4.411, 6.105], [4.313, 8.902, 7.489], [8.168, 8.371, 5.077], [1.054, 1.778, 9.197], [1.675, 9.894, 12.159], [10.506, 8.053, 9.521], [4.19, 2.051, 7.629], [7.878, 3.098, 5.613], [5.924, 1.974, 19.82], [5.681, 8.588, 18.393], [7.783, 6.143, 20.367], [10.283, 3.873, 17.584], [0.678, 4.275, 23.944], [4.635, 4.554, 16.608], [4.18, 4.275, 23.945], [0.679, 9.524, 23.945], [9.431, 1.866, 21.935], [0.529, 7.515, 18.135], [6.1, 6.067, 18.335], [7.68, 9.523, 23.944], [8.069, 0.085, 18.312], [2.181, 7.106, 19.821], [6.196, 7.288, 19.916], [4.181, 9.524, 23.945], [4.403, 10.118, 18.339], [5.93, 9.841, 22.125], [5.928, 1.868, 21.936], [9.431, 9.841, 22.124], [2.912, 8.742, 18.895], [4.38, 0.48, 20.171], [7.368, 7.547, 17.241], [2.429, 8.373, 23.516], [4.176, 7.084, 23.882], [0.586, 5.849, 20.255], [9.431, 3.124, 23.518], [7.585, 5.519, 12.306], [4.18, 5.709, 22.415], [7.682, 4.274, 23.946], [7.682, 7.082, 23.885], [4.181, 1.834, 23.892], [9.552, 7.206, 19.823], [2.43, 4.593, 22.126], [4.374, 3.304, 19.447], [0.857, 5.793, 15.404], [9.431, 4.588, 22.122], [5.93, 3.124, 23.518], [9.431, 8.373, 23.516], [10.023, 0.118, 18.666], [0.68, 7.082, 23.889], [4.182, 0.462, 22.419], [2.424, 7.119, 21.931], [4.206, 6.32, 20.189], [0.681, 1.833, 23.891], [2.438, 5.627, 18.241], [5.584, 4.856, 12.28], [1.031, 9.481, 18.291], [2.432, 1.871, 21.937], [7.994, 8.402, 19.219], [8.322, 3.522, 17.558], [2.43, 3.126, 23.52], [0.636, 8.573, 20.221], [1.263, 9.246, 16.157], [0.499, 5.684, 17.239], [5.931, 4.591, 22.127], [5.931, 7.117, 21.933], [4.366, 4.976, 18.542], [7.198, 3.37, 19.122], [5.154, 4.947, 14.131], [7.402, 4.108, 15.847], [7.681, 0.459, 22.418], [0.68, 5.711, 22.415], [4.197, 9.826, 16.158], [2.443, 0.591, 17.644], [7.68, 1.832, 23.887], [0.682, 0.461, 22.418], [8.919, 6.271, 17.642], [7.682, 5.708, 22.416], [9.433, 7.116, 21.933], [5.93, 8.374, 23.515], [2.431, 9.845, 22.128], [5.993, 5.095, 15.653], [7.955, 9.298, 16.66], [9.516, 4.246, 13.775], [2.568, 10.381, 15.995], [6.473, 0.735, 14.876], [3.571, 4.2, 11.957], [5.282, 6.718, 11.72], [6.423, 6.789, 15.661], [2.405, 0.787, 14.476], [1.432, 2.767, 19.533], [5.962, 0.888, 18.062], [2.691, 3.708, 14.72], [3.48, 7.3, 14.9], [9.911, 8.251, 14.133], [7.503, 0.629, 20.214]]}, "run_times": ["melt and quench of 2 cells with the learned potential PET-MAD, 64 runs (159 atoms): 2,054 to 6,371 s each on 4 vCPUs (AMD EPYC, Intel Xeon).", "r²SCAN relaxation, 125 runs (159 atoms): 105 to 773 s each on 16 vCPUs (AMD EPYC, Intel Xeon).", "HSE06 single point, 4 runs (159 atoms): 440 to 1,208 s each on 16 vCPUs (AMD EPYC, Intel Xeon)."]}